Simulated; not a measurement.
{"formula": "C6H15AgF6N3P", "space_group": "P-1", "property": "relaxed structure and formation energy", "method": {"name": "r²SCAN+rVV10", "program": "dft", "known_error": "On molecular and organic crystals with hydrogen in our tests, none with a Hubbard U, it put 14 formation energies 0.1 eV per atom below their measured enthalpies, and made volumes 5% too small, on average. Its competing phases and elements may have used any of our builds. Put on one zero, their energies agreed within 0.13 meV per atom in nine of ten, but about one magnetic run in fifty ended in another state."}, "notes": ["The hull is built from a list of measured and predicted phases of these elements, in the same method. Most of those were relaxed by a learned potential and then loosely by DFT, which in a few left the potential's cell as it was.", "In our tests the cohesive energies of 22 transition metals missed by 0.4 eV per atom on average, and a compound carries its elements' errors in proportion.", "The formation energy leaves out zero-point energy, which matters with so much hydrogen, and in our tests those of compounds rich in N–H bonds lay 0.06 to 0.19 eV per atom below their measured enthalpies.", "An organic compound can lie far above the hull and still keep, since its bonds change only over high barriers.", "The groups are judged by their atoms' distances, and leave out bonds to metals.", "A label such as C1 counts that element's sites, in the structure's order.", "The formation energy is relative to fcc Ag, graphite, black P (measured enthalpies usually start from red P or else from white P, which lies higher), N₂ molecules, H₂ molecules and F₂ molecules.", "Our list of phases has no other structure of this formula, so none was compared.", "r²SCAN+rVV10 puts Cu's and Ag's filled d levels too high, so such a compound's gap is typically 0.6 to 1.1 eV too narrow, and can close."], "structure": {"cell": {"a": 6.573, "b": 9.038, "c": 9.831, "alpha": 105.82, "beta": 100.1, "gamma": 97.55}, "sites": [["Ag", "2i", 0.1576, 0.2556, 0.3356], ["C", "2i", 0.2511, 0.5939, 0.6171], ["C", "2i", 0.3449, 0.7671, 0.6869], ["C", "2i", 0.3981, 0.4888, 0.657], ["C", "2i", 0.4155, 0.8051, 0.8504], ["C", "2i", 0.4474, 0.3031, 0.1012], ["C", "2i", 0.4548, 0.5249, 0.8215], ["P", "2i", 0.1744, 0.8166, 0.2223], ["N", "2i", 0.1848, 0.86, 0.6542], ["N", "2i", 0.2306, 0.2689, 0.1246], ["N", "2i", 0.2987, 0.3235, 0.5813], ["H", "2i", 0.1059, 0.5686, 0.6552], ["H", "2i", 0.1469, 0.3435, 0.0894], ["H", "2i", 0.1593, 0.1609, 0.0566], ["H", "2i", 0.1745, 0.8657, 0.5515], ["H", "2i", 0.2054, 0.5671, 0.4993], ["H", "2i", 0.1781, 0.2949, 0.6274], ["H", "2i", 0.2316, 0.9726, 0.7194], ["H", "2i", 0.2747, 0.7951, 0.8952], ["H", "2i", 0.3107, 0.4972, 0.8588], ["H", "2i", 0.4028, 0.2543, 0.6022], ["H", "2i", 0.4361, 0.282, -0.0153], ["H", "2i", 0.4384, 0.5494, 0.1479], ["H", "2i", 0.4821, 0.7963, 0.6423], ["H", "2i", 0.4577, 0.4892, 0.3816], ["H", "2i", 0.4987, 0.9267, 0.8959], ["F", "2i", 0.0779, 0.2112, 0.7902], ["F", "2i", 0.1428, 0.6708, 0.0775], ["F", "2i", 0.1508, 0.9345, 0.1253], ["F", "2i", 0.1958, 0.6983, 0.3199], ["F", "2i", 0.2054, 0.961, 0.3691], ["F", "2i", 0.4258, 0.8462, 0.2355]], "relaxed_in": "r²SCAN+rVV10", "before_relaxation": {"source": "a measured one from the Crystallography Open Database", "space_group": "P-1", "cell": {"a": 6.71, "b": 9.296, "c": 9.943, "alpha": 104.97, "beta": 100.18, "gamma": 98.01}, "sites": [["Ag", "2i", 0.1572, 0.2571, 0.3461], ["C", "2i", 0.2527, 0.5937, 0.6198], ["C", "2i", 0.3441, 0.7627, 0.6865], ["C", "2i", 0.4013, 0.4937, 0.6582], ["C", "2i", 0.4163, 0.7993, 0.8474], ["C", "2i", 0.4414, 0.3021, 0.106], ["C", "2i", 0.4657, 0.5295, 0.8207], ["P", "2i", 0.1725, 0.818, 0.2236], ["N", "2i", 0.1836, 0.8516, 0.6537], ["N", "2i", 0.2316, 0.264, 0.1345], ["N", "2i", 0.3052, 0.3318, 0.5863], ["H", "2i", 0.1247, 0.5687, 0.6525], ["H", "2i", 0.1577, 0.3307, 0.1047], ["H", "2i", 0.173, 0.1696, 0.0721], ["H", "2i", 0.177, 0.856, 0.563], ["H", "2i", 0.2155, 0.5717, 0.5146], ["H", "2i", 0.217, 0.31, 0.623], ["H", "2i", 0.22, 0.936, 0.711], ["H", "2i", 0.2938, 0.7891, 0.8895], ["H", "2i", 0.3435, 0.5004, 0.858], ["H", "2i", 0.394, 0.276, 0.601], ["H", "2i", 0.4252, 0.2839, 0.0007], ["H", "2i", 0.4317, 0.532, 0.1554], ["H", "2i", 0.464, 0.7907, 0.645], ["H", "2i", 0.4723, 0.4821, 0.3783], ["H", "2i", 0.4898, 0.9063, 0.886], ["F", "2i", 0.0711, 0.205, 0.7847], ["F", "2i", 0.1341, 0.6763, 0.0847], ["F", "2i", 0.1483, 0.929, 0.1252], ["F", "2i", 0.195, 0.7067, 0.3226], ["F", "2i", 0.2101, 0.959, 0.3637], ["F", "2i", 0.4149, 0.842, 0.2314]]}}, "values": {"formation_energy_eV_per_atom": -0.811, "energy_above_hull_meV_per_atom": 100, "cohesive_energy_eV_per_atom": 4.18, "band_gap_eV": 4.02, "gap_is_direct": true, "least_direct_gap_eV": 4.02, "density_g_per_cm3": 2.34, "volume_Å3_per_atom": 8.49, "magnetic_order": "none", "covalent_groups_of_non_metals_per_formula_unit": {"C6H15N3": 1, "PF6": 1}, "dimensions_of_bonding": 1, "is_polar": false, "nearest_neighbours_Å": {"N–H": 1.02, "C–H": 1.09, "P–F": 1.61, "Ag–N": 2.24}, "neighbours": {"Ag": "3 N (1 at 2.24, 1 at 2.31 and 1 at 2.38 Å) and 1 F at 2.82 Å [AgN₃F, with angles of 76 to 143°; 1 more F at 3.06 Å]", "C1, C4 and C6": "2 H at 1.09 to 1.10 Å (107° apart) and 2 C at 1.52 to 1.53 Å (C–C–C 112 to 114°)", "C2, C3 and C5": "1 H at 1.10 Å, 1 N at 1.48 to 1.49 Å and 2 C at 1.52 to 1.53 Å", "P": "6 F (2 at 1.61 and 4 at 1.62 Å)", "N1, N2 and N3": "2 H at 1.02 Å (105° apart), 1 C at 1.48 to 1.49 Å and 1 Ag at 2.24 to 2.38 Å (C–N–Ag 112 to 124°)", "H1, H5, H8, H9, H11, H12, H13, H14 and H15": "1 C at 1.09 to 1.10 Å", "H2, H4 and H6": "1 N at 1.02 Å, facing 1 F at 2.11 to 2.25 Å (N–H···F 138 to 160°)", "H3, H7 and H10": "1 N at 1.02 Å, facing 1 F at 2.25 to 2.48 Å (N–H···F 123 to 148°)", "F1, F2, F3, F4 and F6": "1 P at 1.61 to 1.62 Å", "F5": "1 P at 1.62 Å and 1 Ag at 2.82 Å (P–F–Ag 117°)"}, "lowest_mixture_of_other_formulas": [{"formula": "NH4F", "space_group": "P-43m", "share_of_atoms": 0.422, "formation_energy_eV_per_atom": -0.962, "structure_is_from": "our own calculations"}, {"formula": "PNH3F5", "space_group": "P2_1/c", "share_of_atoms": 0.234, "formation_energy_eV_per_atom": -1.989, "structure_is_from": "the Materials Project"}, {"formula": "C", "share_of_atoms": 0.158}, {"formula": "CH4", "space_group": "I-43m", "share_of_atoms": 0.146, "formation_energy_eV_per_atom": -0.258, "structure_is_from": "the Materials Project"}, {"formula": "Ag", "share_of_atoms": 0.027}, {"formula": "AgP2", "space_group": "P2_1/c", "share_of_atoms": 0.012, "formation_energy_eV_per_atom": -0.041, "structure_is_from": "the Materials Project"}], "energy_above_that_mixture_meV_per_atom": 100}, "measured": ["Measured at 150 K: a = 6.710 Å, b = 9.296 Å, c = 9.943 Å, α = 104.97°, β = 100.18° and γ = 98.01° (Pickering et al., Inorganic Chemistry, 2004; COD 4311456). The relaxed volume is 6.1% smaller. In the measured cell, the relaxed fractional coordinates put every atom but H within 0.12 Å of its measured place, and every H within 0.33 Å. A measured place of H is often rough, above all where it was found with X-rays, which hardly see H and put it too near the atom that it is bonded to.", "Measured: volume 9.04 Å³/atom (150 K, diffraction)."], "notes_on_the_results": {"notes": ["DFT reaches this structure both by itself and after a learned potential has taken the relaxation's first steps. No distortion of lower symmetry was looked for, except any that an order of spins or orbitals brings, so the crystal may be unstable against one.", "Its volume ends 6% smaller than in the measured structure from which it began. The calculation leaves out thermal and zero-point expansion.", "Through its 3 N and 1 F, Ag shares a corner with 1 P. Through its 6 F, P shares a corner with 1 Ag. That count leaves out C.", "The strongest bonds, judged by their lengths, form chains and separate PF₆ groups, and the shortest contact between those is H–H at 2.11 Å. That joins two of one kind of part, and not parts of different kinds. Between atoms other than H it is Ag–F at 2.82 Å.", "The NH₄F in the mixture lies 11 meV per atom below a measured form, which is in space group P6_3mc (COD 2107259).", "The relaxed crystal is itself among the listed phases, and the Materials Project or the COD lists a sample in its space group.", "No moments survive from a start with parallel spins.", "The band gap is direct, at Γ."]}, "run_times": {"relaxation_and_ground_state": ["The learned potential PET-MAD, first guess at the structure, which DFT may not use (64 atoms): 54 s on 4 vCPUs (AMD EPYC).", "r²SCAN+rVV10 single point, 2 runs (64 atoms, 24 k-points, spin-polarised): 17 to 18 s each on 16 vCPUs (AMD EPYC).", "r²SCAN+rVV10 relaxation, 4 runs (64 atoms): from 18 s (12 k-points, 6 steps) to 37 s (96 k-points, 2 steps) on 16 vCPUs (AMD EPYC), summing to 1.9 min.", "r²SCAN+rVV10 single point with band energies, 2 runs (64 atoms, 24 k-points): 15 s (bands at 8 k-points) and 28 s (bands at 84 k-points) on 16 vCPUs (AMD EPYC).", "Together these used 54 vCPU-minutes."]}}